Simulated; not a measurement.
{"formula": "InNbO4", "space_group": "Pnc2", "property": "quasiparticle band gap", "method": {"name": "G₀W₀ from r²SCAN, without phonons or spin–orbit coupling, but for the values that name the coupling", "program": "dft", "known_error": "In our tests on 47 oxides of early transition metals, G₀W₀ from r²SCAN was nearly always too wide: by 0.3 eV on average against ten band gaps, and by 1.2 against 37 edges of absorption. With Ti, V or Cr that is probably partly because our basis is incomplete."}, "notes": ["For the gap with spin–orbit coupling, each band edge is moved as the coupling moves it in r²SCAN.", "Excitons absorb light below this gap: by some tens of meV in a covalent semiconductor, by up to several tenths of an eV in an oxide, and by 1 to 4 eV where molecular ions or separate groups, such as NO₂⁻ or VO₄³⁻, hold them.", "The DFT code gives the quasiparticle levels, and our own scripts extrapolate them in plane waves and k-points and interpolate them onto a denser mesh of k-points.", "Coordinates of k are in the reciprocal axes of the conventional cell."], "caution": "The crystal's structure or ground state is in some doubt; see the notes after the results.", "structure": {"cell": {"a": 5.2, "b": 4.831, "c": 5.808}, "sites": [["In", "2a", 0, 0, 0], ["Nb", "2b", 0.5, 0, 0.3729], ["O", "4c", 0.1947, 0.2097, 0.2873], ["O", "4c", 0.3434, 0.7424, 0.5695]], "relaxed_in": "r²SCAN", "starting_structure": "a guess, made by putting other elements into a known structure and scaling its cell"}, "values": {"band_gap_eV": 5.2, "gap_type": "indirect, but nearly direct", "valence_top_at": "near k = (0.25, 0, 0)", "conduction_bottom_at": "near k = (0.18, 0.24, 0)", "least_direct_gap_eV": 5.21, "least_direct_gap_at": "near k = (0.2, 0.21, 0)", "numerical_error_eV": 0.07, "quasiparticle_weight_at_valence_top": 0.75, "quasiparticle_weight_at_conduction_bottom": 0.8, "gap_between_the_same_states_in_r²SCAN_eV": 3.83, "gap_between_the_same_states_with_bare_exchange_eV": 14.4, "band_gap_with_spin_orbit_eV": 5.16, "least_direct_gap_with_spin_orbit_eV": 5.18}, "ground_state": {"method": "r²SCAN", "program": "dft", "energy_above_hull_meV_per_atom": 24, "band_gap_eV": 3.83, "magnetic_order": "none"}, "notes_on_the_results": {"notes": ["Other k-points, in another valley or along a flat band, lie so near an edge in energy that whether the gap is direct is too close to tell. Taken at face value, the valence band is 0.01 eV lower at a point near k = (0.2, 0.21, 0.01) than at a point near k = (0.25, 0, 0), and the conduction band is 0.03 eV higher at a point near k = (0, 0.17, 0.07) than at a point near k = (0.18, 0.24, 0).", "On 32 k-points, with the screening and the empty bands cut off at 100 eV, G₀W₀'s gap is an unconverged 4.98 eV. Extrapolating the mesh, from 16 and 32 points, changes that by −0.01 eV. Extrapolating the basis, by runs with harder PAW files and cutoffs of up to 260 eV on a coarser mesh, and by a remainder that is fitted to higher cutoffs in small cells, changes it by +0.23 eV. An edge lies between the mesh's points, where the correction is interpolated. The numerical error is about ±0.07 eV, mostly from the basis.", "The remaining notes are on the crystal's structure and ground state.", "The crystal lies 24 meV per atom above another structure of this formula, a measured one (COD 1524100) in space group P2/c."]}, "run_times": {"this_property": ["G₀W₀@r²SCAN quasiparticle energies with their ground state, 6 runs (12 atoms): from 8 s (4 k-points, 381 bands, 100 eV screening cutoff) to 72 s (4 k-points, 1,447 bands, 260 eV screening cutoff) on 4 vCPUs (Intel Xeon), summing to 4.3 min.", "r²SCAN single point with band energies, 2 runs (12 atoms, 72 k-points): 8 s (bands at 6 k-points) and 8 s (bands at 5 k-points) on 4 vCPUs (Intel Xeon).", "r²SCAN+SOC single point with band energies (12 atoms, 72 k-points, with a search for the band edges over many further k-points): 10 s on 16 vCPUs (Intel Xeon).", "Together these used 21 vCPU-minutes."]}}